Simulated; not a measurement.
{"formula": "Ca2BiScO6", "space_group": "P2_1/c", "property": "infrared spectrum", "method": {"name": "r²SCAN, from the harmonic vibrations at Γ and the Born charges", "program": "dft", "known_error": "In our tests of r²SCAN on 200 measured infrared and Raman lines of 41 crystals, half of the frequencies were within 1.6% and nine in ten within 7%, soft ones worst, but no intensity was compared with a measurement."}, "notes": ["By symmetry, the optical modes are 12Ag + 12Bg, seen in Raman spectra alone; and 17Au + 16Bu, seen in infrared spectra alone.", "Only a few kinds of bond are examined in naming a mode's motion, so it may also stretch others.", "The lines are at their harmonic, transverse frequencies. Stability away from Γ wasn't calculated. Intensities are areas, averaged over directions and for a mole of the formula as it's written. A relative one has the largest as 100, and is null where symmetry forbids the line. Brackets give the direction of the field that is absorbed. Only the main shares of the kinetic energy are given.", "The values leave out spin–orbit coupling.", "The remaining notes are on the crystal's structure and ground state.", "The gap in r²SCAN is typically 20 to 30% too narrow, by our tests."], "caution": "Some of these results are doubtful; see the notes after them.", "values": {"infrared_active_lines": 33, "strongest_line_cm-1": 539, "its_intensity_km_per_mol": 897, "total_intensity_km_per_mol": 9151, "highest_polar_longitudinal_frequency_cm-1": 686, "lines": [{"frequency_cm-1": 86, "symmetry": "Au (∥ b)", "relative_intensity": 0, "raman_active": false, "kinetic_energy": "Bi 59%, O 25%"}, {"frequency_cm-1": 89, "symmetry": "Bu (⊥ b)", "relative_intensity": 20, "raman_active": false, "kinetic_energy": "Bi 53%, O 33%"}, {"frequency_cm-1": 131, "symmetry": "Au (∥ b)", "relative_intensity": 1, "raman_active": false, "kinetic_energy": "Bi 83%"}, {"frequency_cm-1": 140, "symmetry": "Bu (⊥ b)", "relative_intensity": 46, "raman_active": false, "kinetic_energy": "Ca 42%, O 31%, Bi 27%"}, {"frequency_cm-1": 141, "symmetry": "Au (∥ b)", "relative_intensity": 4, "raman_active": false, "kinetic_energy": "Ca 53%, O 21%"}, {"frequency_cm-1": 146, "symmetry": "Ag", "relative_intensity": null, "raman_active": true, "kinetic_energy": "O 69%, Ca 31%"}, {"frequency_cm-1": 156, "symmetry": "Ag", "relative_intensity": null, "raman_active": true, "kinetic_energy": "Ca 68%, O 32%"}, {"frequency_cm-1": 160, "symmetry": "Bu (⊥ b)", "relative_intensity": 8, "raman_active": false, "kinetic_energy": "Ca 54%, Sc 28%"}, {"frequency_cm-1": 161, "symmetry": "Bg", "relative_intensity": null, "raman_active": true, "kinetic_energy": "O 80%, Ca 20%"}, {"frequency_cm-1": 169, "symmetry": "Au (∥ b)", "relative_intensity": 8, "raman_active": false, "kinetic_energy": "Ca 70%"}, {"frequency_cm-1": 181, "symmetry": "Ag", "relative_intensity": null, "raman_active": true, "kinetic_energy": "Ca 89%"}, {"frequency_cm-1": 183, "symmetry": "Bg", "relative_intensity": null, "raman_active": true, "kinetic_energy": "Ca 90%"}, {"frequency_cm-1": 185, "symmetry": "Bu (⊥ b)", "relative_intensity": 37, "raman_active": false, "kinetic_energy": "Ca 49%, O 34%"}, {"frequency_cm-1": 199, "symmetry": "Au (∥ b)", "relative_intensity": 0, "raman_active": false, "kinetic_energy": "O 71%, Ca 16%"}, {"frequency_cm-1": 208, "symmetry": "Au (∥ b)", "relative_intensity": 6, "raman_active": false, "kinetic_energy": "Ca 50%, Bi 18%, O 16%"}, {"frequency_cm-1": 212, "symmetry": "Bg", "relative_intensity": null, "raman_active": true, "kinetic_energy": "Ca 59%, O 41%"}, {"frequency_cm-1": 219, "symmetry": "Au (∥ b)", "relative_intensity": 20, "raman_active": false, "kinetic_energy": "O 39%, Sc 38%"}, {"frequency_cm-1": 221, "symmetry": "Bg", "relative_intensity": null, "raman_active": true, "kinetic_energy": "O 50%, Ca 50%"}, {"frequency_cm-1": 229, "symmetry": "Bu (⊥ b)", "relative_intensity": 56, "raman_active": false, "kinetic_energy": "O 51%, Bi 26%, Sc 16%"}, {"frequency_cm-1": 232, "symmetry": "Bu (⊥ b)", "relative_intensity": 42, "raman_active": false, "kinetic_energy": "O 35%, Bi 33%, Sc 17%"}, {"frequency_cm-1": 252, "symmetry": "Bg", "relative_intensity": null, "raman_active": true, "kinetic_energy": "O 51%, Ca 49%"}, {"frequency_cm-1": 256, "symmetry": "Au (∥ b)", "relative_intensity": 18, "raman_active": false, "kinetic_energy": "O 82%"}, {"frequency_cm-1": 258, "symmetry": "Ag", "relative_intensity": null, "raman_active": true, "kinetic_energy": "Ca 74%, O 26%"}, {"frequency_cm-1": 269, "symmetry": "Ag", "relative_intensity": null, "raman_active": true, "kinetic_energy": "O 90%"}, {"frequency_cm-1": 279, "symmetry": "Bu (⊥ b)", "relative_intensity": 16, "raman_active": false, "kinetic_energy": "Sc 57%, Ca 21%"}, {"frequency_cm-1": 285, "symmetry": "Au (∥ b)", "relative_intensity": 45, "raman_active": false, "kinetic_energy": "O 45%, Sc 29%, Bi 15%"}, {"frequency_cm-1": 291, "symmetry": "Bu (⊥ b)", "relative_intensity": 19, "raman_active": false, "kinetic_energy": "Sc 39%, O 35%, Ca 19%"}, {"frequency_cm-1": 292, "symmetry": "Ag", "relative_intensity": null, "raman_active": true, "kinetic_energy": "O 80%, Ca 20%"}, {"frequency_cm-1": 296, "symmetry": "Bu (⊥ b)", "relative_intensity": 21, "raman_active": false, "kinetic_energy": "O 61%, Sc 25%"}, {"frequency_cm-1": 298, "symmetry": "Au (∥ b)", "relative_intensity": 98, "raman_active": false, "kinetic_energy": "Sc 52%, O 45%"}, {"frequency_cm-1": 316, "symmetry": "Bg", "relative_intensity": null, "raman_active": true, "kinetic_energy": "O 84%, Ca 16%"}, {"frequency_cm-1": 328, "symmetry": "Au (∥ b)", "relative_intensity": 11, "raman_active": false, "kinetic_energy": "O 35%, Ca 33%, Sc 27%"}, {"frequency_cm-1": 340, "symmetry": "Au (∥ b)", "relative_intensity": 13, "raman_active": false, "kinetic_energy": "O 54%, Sc 34%", "motion": "stretches Sc–O"}, {"frequency_cm-1": 350, "symmetry": "Bu (⊥ b)", "relative_intensity": 93, "raman_active": false, "kinetic_energy": "O 65%, Sc 25%"}, {"frequency_cm-1": 352, "symmetry": "Bg", "relative_intensity": null, "raman_active": true, "kinetic_energy": "O 91%"}, {"frequency_cm-1": 355, "symmetry": "Ag", "relative_intensity": null, "raman_active": true, "kinetic_energy": "O 93%"}, {"frequency_cm-1": 358, "symmetry": "Bu (⊥ b)", "relative_intensity": 90, "raman_active": false, "kinetic_energy": "O 47%, Sc 30%, Ca 16%"}, {"frequency_cm-1": 375, "symmetry": "Bu (⊥ b)", "relative_intensity": 41, "raman_active": false, "kinetic_energy": "O 74%, Sc 19%"}, {"frequency_cm-1": 403, "symmetry": "Au (∥ b)", "relative_intensity": 7, "raman_active": false, "kinetic_energy": "O 66%, Sc 20%"}, {"frequency_cm-1": 404, "symmetry": "Ag", "relative_intensity": null, "raman_active": true, "kinetic_energy": "O 100%"}, {"frequency_cm-1": 409, "symmetry": "Ag", "relative_intensity": null, "raman_active": true, "kinetic_energy": "O 100%"}, {"frequency_cm-1": 410, "symmetry": "Bg", "relative_intensity": null, "raman_active": true, "kinetic_energy": "O 97%"}, {"frequency_cm-1": 411, "symmetry": "Bu (⊥ b)", "relative_intensity": 2, "raman_active": false, "kinetic_energy": "O 75%"}, {"frequency_cm-1": 439, "symmetry": "Bg", "relative_intensity": null, "raman_active": true, "kinetic_energy": "O 99%"}, {"frequency_cm-1": 468, "symmetry": "Au (∥ b)", "relative_intensity": 9, "raman_active": false, "kinetic_energy": "O 77%, Sc 18%", "motion": "stretches Sc–O"}, {"frequency_cm-1": 502, "symmetry": "Ag", "relative_intensity": null, "raman_active": true, "kinetic_energy": "O 100%", "motion": "stretches Bi–O"}, {"frequency_cm-1": 511, "symmetry": "Ag", "relative_intensity": null, "raman_active": true, "kinetic_energy": "O 100%", "motion": "stretches Bi–O"}, {"frequency_cm-1": 512, "symmetry": "Bg", "relative_intensity": null, "raman_active": true, "kinetic_energy": "O 100%", "motion": "stretches Bi–O"}, {"frequency_cm-1": 521, "symmetry": "Au (∥ b)", "relative_intensity": 9, "raman_active": false, "kinetic_energy": "O 94%", "motion": "stretches Bi–O"}, {"frequency_cm-1": 527, "symmetry": "Bu (⊥ b)", "relative_intensity": 13, "raman_active": false, "kinetic_energy": "O 96%", "motion": "stretches Bi–O and Sc–O"}, {"frequency_cm-1": 538, "symmetry": "Bu (⊥ b)", "relative_intensity": 82, "raman_active": false, "kinetic_energy": "O 96%", "motion": "stretches Bi–O and Sc–O"}, {"frequency_cm-1": 539, "symmetry": "Au (∥ b)", "relative_intensity": 100, "raman_active": false, "kinetic_energy": "O 96%", "motion": "stretches Bi–O and Sc–O"}, {"frequency_cm-1": 550, "symmetry": "Au (∥ b)", "relative_intensity": 7, "raman_active": false, "kinetic_energy": "O 96%", "motion": "stretches Bi–O"}, {"frequency_cm-1": 562, "symmetry": "Bu (⊥ b)", "relative_intensity": 79, "raman_active": false, "kinetic_energy": "O 97%", "motion": "stretches Bi–O and Sc–O"}, {"frequency_cm-1": 641, "symmetry": "Bg", "relative_intensity": null, "raman_active": true, "kinetic_energy": "O 97%", "motion": "stretches Bi–O and Sc–O"}, {"frequency_cm-1": 674, "symmetry": "Ag", "relative_intensity": null, "raman_active": true, "kinetic_energy": "O 100%", "motion": "stretches Bi–O and Sc–O"}, {"frequency_cm-1": 678, "symmetry": "Bg", "relative_intensity": null, "raman_active": true, "kinetic_energy": "O 99%", "motion": "stretches Bi–O and Sc–O"}]}, "structure": {"cell": {"a": 5.57, "b": 5.769, "c": 9.739, "beta": 124.76}, "sites": [["Ca", "4e", 0.2655, 0.0553, 0.7502], ["Bi", "2a", 0, 0, 0], ["Sc", "2d", 0.5, 0, 0.5], ["O", "4e", 0.1396, 0.0437, 0.2495], ["O", "4e", 0.2542, 0.7001, 0.0583], ["O", "4e", 0.3605, 0.2, 0.0573]], "relaxed_in": "r²SCAN", "starting_structure": "a calculated one from the Alexandria database"}, "ground_state": {"method": "r²SCAN", "program": "dft", "energy_above_hull_meV_per_atom": 0, "magnetic_order": "none"}, "notes_on_the_results": {"notes": ["The second strongest line, at 298 cm⁻¹, is 98% as strong as the strongest, so a small error could make them change places.", "The Born charges, as means over directions and each element's atoms, are 2.41 for Ca, 4.87 for Bi, 4.43 for Sc and −2.35 for O. A line's dipole needn't follow from the mean Born charges, since their principal values run from −3.41 to −1.69 for O."]}, "run_times": {"this_property": ["r²SCAN DFPT Γ-point phonons, permittivity and Born charges with their ground state (20 atoms, 60 k-points, further k-points of its own for the field's response): 44 s on 16 vCPUs (AMD EPYC)."]}}